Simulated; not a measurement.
{"formula": "Pt2In3", "space_group": "P-3m1", "property": "lattice thermal conductivity", "of": {"temperature_K": 300}, "method": {"name": "the phonons' Boltzmann equation with three-phonon, four-phonon and isotope scattering but none by electrons, and wave-like tunnelling between branches, on forces from r²SCAN", "program": "The DFT code, phono3py 4.13 and FourPhonon 1.3, with our own scripts for the force constants", "known_error": "In our test on six metals, against the lattice's part in published calculations that have the electrons' scattering, three came within 15% and three were about 2 to 4 times too high, and four carbides and nitrides that we checked for their high values were 4 to 9 times too high."}, "notes": ["The conductivity is a mean over directions, for the perfect lattice as it is at 0 K, whether or not that survives to this temperature.", "The force constants were fitted to the forces in 114 randomly displaced supercells, without the long-range forces of Born charges, which need a gap.", "In r²SCAN the crystal has no gap, or one of under 0.1 eV. Heat that electrons carry, which is most of a good metal's, is left out, and so is their scattering of phonons. In our test, InAs, InSb and black phosphorus, whose calculated gaps are under 0.1 eV, came within 13% of their measured conductivities. Cu, TiC and θ-TaN came within 15% of the lattice's part in published calculations that have that scattering, but W was 4 times as high. Al was about 2 to 3.5 times as high as published even without it.", "The strongest bonds set the cubic forces' share, which says little of a loosely held atom.", "The carriers' medians are weighted by the heat that each mode carries, and that of the free path needn't be the product of the other two. These medians follow whichever modes still carry the heat, so more scattering can raise them.", "Branches are counted from the lowest at each wavevector.", "The phonons' mesh has 2,475 wavevectors, and a listed mode's share of the heat is that of all its equivalent wavevectors together. The modes nearest Γ also stand for the longer waves that the mesh misses, so their shares, and those of the lowest frequencies, depend on the mesh.", "Tunnelling between branches is in the conductivity, and is left out of the shares of the heat and of the medians. Tunnelling isn't calculated again for any figure in grains, with one isotope or without four-phonon scattering.", "The grains' walls are taken to scatter every phonon.", "The heat capacity and the diffusivity too are the vibrations' alone.", "The supercells' electrons are smeared by 0.2 eV, which weakens any anomaly that comes from the Fermi surface.", "Wavevectors q are in the reciprocal axes of the conventional cell.", "The values leave out spin–orbit coupling."], "values": {"conductivity_W_per_m_K": 2.0, "conductivity_by_axis_W_per_m_K": {"a": 2.0, "b": 2.0, "c": 2.1}, "isotopically_pure_conductivity_W_per_m_K": 2.0, "conductivity_in_100_nm_grains_W_per_m_K": 1.4, "lattice_thermal_diffusivity_mm2_per_s": 1.0, "isochoric_heat_capacity_MJ_per_m3_K": 2.01, "heat_carriers": {"median_free_path_nm": 26, "median_speed_km_per_s": 1.8, "median_lifetime_ps": 11, "percent_of_heat_capacity_that_carries_half_the_heat": 0.65}, "frequency_below_which_heat_is_carried_cm-1": {"50%": 36, "90%": 84}, "percent_of_heat_by_frequency_cm-1": {"0 to 20": 20, "20 to 40": 34, "40 to 60": 24, "60 to 80": 10, "80 to 100": 6, "100 to 120": 2, "over 120": 3}, "percent_of_heat_by_branch": {"1": 28, "2": 23, "3": 29, "4": 1, "5": 9, "6": 2, "7 to 15": 7}, "modes_that_carry_the_most_heat": [{"branch": 3, "at": "q = (1/15, 0, 0)", "equivalent_wavevectors": 6, "frequency_cm-1": 21, "speed_km_per_s": 3.7, "lifetime_ps": 43, "percent_of_heat": 5.5}, {"branch": 2, "at": "q = (1/15, 0, 0)", "equivalent_wavevectors": 6, "frequency_cm-1": 11, "speed_km_per_s": 2.0, "lifetime_ps": 130, "percent_of_heat": 4.8}, {"branch": 3, "at": "q = (1/15, 0, 1/11)", "equivalent_wavevectors": 6, "frequency_cm-1": 30, "speed_km_per_s": 3.8, "lifetime_ps": 40, "percent_of_heat": 4.5}, {"branch": 1, "at": "q = (0, 1/15, 1/11)", "equivalent_wavevectors": 6, "frequency_cm-1": 14, "speed_km_per_s": 1.8, "lifetime_ps": 140, "percent_of_heat": 3.5}, {"branch": 1, "at": "q = (1/15, 0, 0)", "equivalent_wavevectors": 6, "frequency_cm-1": 10, "speed_km_per_s": 1.8, "lifetime_ps": 96, "percent_of_heat": 2.8}, {"branch": 3, "at": "q = (0, 1/15, 1/11)", "equivalent_wavevectors": 6, "frequency_cm-1": 31, "speed_km_per_s": 3.8, "lifetime_ps": 24, "percent_of_heat": 2.8}, {"branch": 2, "at": "q = (0, 0, 1/11)", "equivalent_wavevectors": 2, "frequency_cm-1": 11, "speed_km_per_s": 1.9, "lifetime_ps": 160, "percent_of_heat": 2.0}, {"branch": 1, "at": "q = (0, 0, 1/11)", "equivalent_wavevectors": 2, "frequency_cm-1": 11, "speed_km_per_s": 1.9, "lifetime_ps": 160, "percent_of_heat": 2.0}], "heat_capacity_weighted_anharmonic_linewidth_percent_of_frequency": 3.6, "cubic_forces_at_classical_thermal_displacements_percent_of_harmonic": 22, "four_phonon_percent_of_heat_carrying_phonons_scattering": 9, "tunnelling_percent_of_conductivity": 5}, "structure": {"cell": {"a": 4.566, "c": 5.569}, "sites": [["Pt", "2d", "1/3", "2/3", 0.1623], ["In", "1a", 0, 0, 0], ["In", "2d", "1/3", "2/3", 0.6504]], "relaxed_in": "r²SCAN", "starting_structure": "a calculated one from the Materials Project"}, "ground_state": {"method": "r²SCAN", "program": "dft", "energy_above_hull_meV_per_atom": 14, "magnetic_order": "none"}, "notes_on_the_results": {"notes": ["The conductivity would be 10% higher without four-phonon scattering, and unchanged in the relaxation-time approximation.", "Our own correction for the longest sound waves, which phono3py's mesh samples poorly, gives 13% of the conductivity.", "A separate calculation of its harmonic spectrum, by frozen waves, found no imaginary mode at its own wavevectors."]}, "run_times": {"this_property": ["Drawing of randomly displaced supercells: 1 s on 4 vCPUs (Intel Xeon).", "r²SCAN single point, 118 runs: from 10 s (20 atoms, 48 k-points) to 53 s (30 atoms, 36 k-points) on 16 vCPUs, summing to 42 min.", "phono3py and FourPhonon, phonon Boltzmann transport with three-phonon scattering and randomly sampled four-phonon processes, after a fit of force constants to given forces (5 atoms, 2,475 three-phonon q-points): 3.0 min on 16 vCPUs (AMD EPYC).", "Together these used 12 vCPU-hours."]}}